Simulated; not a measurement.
{"formula": "CdBeS2", "space_group": "Pna2_1", "property": "point defect", "of": {"defect": "Mn on Cd's site"}, "method": {"name": "r²SCAN supercell at one k-point, searched from several starting structures in PBEsol, corrected for its size, and set against HSE06's band edges", "program": "VASP 6.6.1, with our DFT code for the band edges and the permittivity, and pydefect 0.10.1 for the correction", "known_error": "Twenty-nine levels of Ti to Cu, nearly all in tetrahedral semiconductors, were 0.2 eV from measured ones on average, but both in gaps of over 3.5 eV were 0.8 too high; formation energies were 0.5 eV off for Schottky and Frenkel pairs, nearly all in halides, and a like calculation of neutral oxygen vacancies was 0.8 eV off."}, "notes": ["Charges from +3 to −3 were calculated, in a supercell of 64 atoms whose images lie 11.8 Å apart. There, at one mean-value k-point, away from Γ, VASP relaxed 40 defect structures with PBEsol, and then, with r²SCAN, the best at each charge that the defect held. A relaxation stops, often at its first step in the second functional, once it is predicted to gain under 4 meV more in the first or 8 meV in the second, and that gain is counted. One that runs out of steps may have up to 50 meV left. The size correction (after Kumagai and Oba) uses a static permittivity of 8.5 to 9.1 by axis.", "Where Mn has a partly filled d or f shell, its levels are less sure, since r²SCAN misplaces such a shell.", "The remaining notes are on the crystal's structure and ground state.", "The gap in r²SCAN is typically 20 to 30% too narrow, by our tests."], "caution": "Some of these results are doubtful; see the notes after them.", "structure": {"cell": {"a": 6.443, "b": 7.657, "c": 6.196}, "sites": [["Cd", "4a", 0.0892, 0.1223, 0], ["Be", "4a", 0.0707, 0.6257, 0.0008], ["S", "4a", 0.0502, 0.596, 0.6592], ["S", "4a", 0.1111, 0.1543, 0.5927]], "relaxed_in": "r²SCAN", "starting_structure": "a calculated one from the Alexandria database"}, "values": {"host_band_gap_eV": 3.6, "stable_charges": [0], "further_charges_may_be_stable": true, "transition_levels": [], "formation_energy_with_fermi_level_at_valence_band_top_eV": {"0": 0.1, "-1": 3.92}, "formation_energy_with_fermi_level_in_mid_gap_eV": 0.1, "growth_for_these_energies": {"favours_the_defect": "most", "chemical_potentials_from_elements_at_0_K_eV": {"Mn": -0.62, "Cd": 0.0}, "in_equilibrium_with": ["the phases into which the crystal would decompose, in its place", "solid CdS from the Materials Project", "solid MnS from the Materials Project"]}, "unpaired_electrons": {"0": 5}}, "ground_state": {"method": "r²SCAN", "program": "our DFT code", "energy_above_hull_meV_per_atom": 31, "magnetic_order": "none"}, "notes_on_the_results": {"notes": ["Aligned by the mean electrostatic potential, HSE06's valence-band top lies 0.41 eV below r²SCAN's, and its conduction-band bottom 0.13 eV above r²SCAN's, whose gap is 3.05 eV with the supercell's settings. Unless it is said below, a deep level stays put while those edges move, so its depth changes by that edge's shift.", "No negative state was found to be stable in the gap (though the crossing (0/−1) lies only 0.22 eV inside the conduction band). It isn't clear whether one of its orbitals shifts with a band edge from r²SCAN to HSE06, which leaves its donor level (between 3.29 and 3.60 eV below the conduction-band bottom) unsettled.", "At a charge of +1, with four unpaired electrons and 90% of the atoms' spin on one Mn, it has 4 S at 2.37 to 2.43 Å, where Cd had 4 S at 2.54 Å. At a charge of 0, with five unpaired electrons and 97% of the atoms' spin on one Mn, it has 4 S at 2.44 to 2.47 Å, where Cd had 4 S at 2.54 Å.", "These energies put the crystal 31 meV per atom above its competing phases of other formulas, so it is taken as level with them, which narrows the chemical potentials' range or fixes them.", "At a charge of +1 the defect can capture an electron from the conduction-band bottom, which frees 3.29 eV. Its luminescence isn't settled, since its level (+1/0) turns on whether one of its orbitals moves with a band edge, which is in doubt, so these numbers are only for information. The atoms then move, by 1.2 amu^½ Å in mass-weighted distance, and give 0.24 eV to phonons, so the emission peaks at 3.05 eV. Of that relaxation, 0.11 eV is the correction for the cell's size, mostly for the ions' polarisation beyond it. The motion and its forces are only those within the cell. By the forces that set off that motion, the phonons' mean energy is 50 meV, and so the Huang–Rhys factor is 4.8. That makes the band 0.26 eV wide at half its height in the cold, and 0.30 eV at 300 K. The two states' parabolas cross 9.7 eV up, which is the classical barrier to capture without light. Any error in HSE06's gap passes into these energies.", "The energy at a charge of +1 turns on whether one of its orbitals shifts with a band edge from r²SCAN to HSE06, so neither that nor its levels are settled. Whether a charge more positive than 0 is stable isn't known, since that turns on an energy that this method can't give.", "These numbers aren't settled, and are only for information. With the Fermi level at the valence-band top, the formation energy came out at 0.83 eV at a charge of +3, 0.77 eV at +2 and −0.21 eV at +1. Counted from the valence-band top, the runs put the level (+1/0) at 0.30 eV.", "With the Fermi level at the valence-band top, the formation energy is 8.54 eV at a charge of −2. By these runs that charge is never stable, and in a larger cell the defect may not keep it.", "Elemental Mn is taken as antiferromagnetic, body-centred cubic δ-Mn. That came out below α-Mn, the real form at room temperature, in the collinear magnetic orders that we calculated.", "Only the nearest neighbours are listed, so longer bonds may be left out. HSE06 often makes so wide a gap too narrow, by a few tenths of an eV or, in the widest, by over 2 eV, so levels may lie further from one edge or both than is given, and one just inside the true gap may be missed. The edges' error also passes into the formation energies of charged states, and of those with a shallow or localised carrier."]}, "run_times": {"this_property": ["Our DFT code, r²SCAN single point (16 atoms, 36 k-points): 12 s on 4 vCPUs (AMD EPYC).", "Our DFT code, HSE06 single point (16 atoms, 3×3×3 k-mesh): 41 s on 16 vCPUs (AMD EPYC).", "Our DFT code, r²SCAN single point with band energies (16 atoms, 64 k-points, bands at 4 k-points): 17 s on 4 vCPUs (AMD EPYC).", "Our DFT code, r²SCAN DFPT Γ-point phonons, permittivity and Born charges with their ground state (16 atoms, 36 k-points, further k-points of its own for the field's response): 2.8 min on 4 vCPUs (Intel Xeon 6975P-C).", "pydefect, finite-size charge corrections, 43 runs: 1 to 3 s each on 4 vCPUs, summing to 1.7 min.", "Its runs, timed or not, include those on the perfect crystal, and any on an element, but not those behind its hull of competing phases."]}}